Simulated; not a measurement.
{"formula": "Ca2Pd4Ga3Si", "space_group": "P-4m2", "property": "Bader charges", "method": {"name": "r²SCAN, with Bader's analysis of the density", "program": "our DFT code", "known_error": "In our tests on over 100 crystals, our DFT code's and VASP's mean charges of an element differed by 0.01 e in the median, and by about 0.3 e at most, in perchlorates, where our DFT code's match a calculation with all the electrons."}, "notes": ["Sites are numbered by element in the order of the structure's list, and are given only where an element's atoms differ by 0.05 e or more.", "A Bader charge is not an oxidation state: in a salt it's usually smaller, and in an alloy it also counts how the atoms share the space.", "Our own script averages the atoms' charges, and gives any maximum of the density on a bond between two like atoms of a non-metal or metalloid to those atoms.", "Electrons between the atoms, as in an electride, count as an atom's unless the density has a maximum there."], "structure": {"cell": {"a": 4.221, "c": 10.353}, "sites": [["Ca", "2g", 0, 0.5, 0.2561], ["Pd", "1a", 0, 0, 0], ["Pd", "1b", 0.5, 0.5, 0], ["Pd", "2g", 0, 0.5, 0.6268], ["Ga", "1c", 0.5, 0.5, 0.5], ["Ga", "2g", 0, 0.5, 0.8681], ["Si", "1d", 0, 0, 0.5]], "relaxed_in": "r²SCAN", "starting_structure": "a calculated one from the Alexandria database"}, "values": {"mean_charges_e": {"Ca": 1.44, "Pd": -0.94, "Ga": 0.23, "Si": 0.18}, "charges_of_unlike_sites_e": {"Pd1": -0.71, "Pd2": -0.71, "Pd3": -1.17, "Ga1": 0.34, "Ga2": 0.18}, "mean_basin_volumes_Å3": {"Ca": 13.8, "Pd": 22.5, "Ga": 16.5, "Si": 17.0}}, "ground_state": {"method": "r²SCAN", "program": "our DFT code", "energy_above_hull_meV_per_atom": 41, "magnetic_order": "none"}, "run_times": {"this_property": ["Our DFT code, r²SCAN single point with Bader charges (10 atoms, 486 k-points): 44 s on 4 vCPUs (AMD EPYC)."]}}